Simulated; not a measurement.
{"formula": "AgMg2InTe4", "space_group": "I-42m", "property": "electronic permittivity and Born charges", "method": {"name": "HSE06 perturbation theory, with the ions held, on the structure from r²SCAN+rVV10", "program": "dft", "known_error": "In our tests of HSE06 on 19 crystals without moments, the electronic permittivity was typically 2% from the measured one, and at worst 35% too low."}, "notes": ["Those differ slightly, which adds to the error of any difference between the runs, and can by itself fail a check.", "The indices and the reflectance, at normal incidence, hold well below the gap and above the vibrations, and the polarisability is by Clausius and Mossotti's relation. A single permittivity is a mean over directions, and the single index and the reflectance follow from the mean electronic permittivity. The principal indices are listed lowest first, and the birefringence is their spread.", "Tensors have x along a and y in the plane of a and b, and a Born tensor is that of the atom at its site's listed position, with a row for each direction of the field.", "The structure's stability wasn't tested in HSE06.", "The values leave out spin–orbit coupling.", "The remaining notes are on the crystal's structure and ground state.", "r²SCAN+rVV10 puts Cu's and Ag's filled d levels too high, so such a compound's gap is typically 0.6 to 1.1 eV too narrow, and can close.", "With spin–orbit coupling a gap in r²SCAN+rVV10 is usually too narrow, so it needn't be nearer the real one than the gap without."], "caution": "Some of these results are doubtful; see the notes after them.", "structure": {"cell": {"a": 6.484, "c": 12.718}, "sites": [["Ag", "2a", 0, 0, 0], ["Mg", "4d", 0, 0.5, 0.25], ["In", "2b", 0, 0, 0.5], ["Te", "8i", 0.2496, 0.2496, 0.1259]], "relaxed_in": "r²SCAN+rVV10", "starting_structure": "a calculated one from the Alexandria database"}, "values": {"electronic_permittivity": 6.38, "refractive_index": 2.53, "principal_refractive_indices": [2.508, 2.534, 2.534], "birefringence": 0.026, "reflectance_below_the_gap": 0.187, "electronic_polarisability_Å3_per_formula_unit": 41.0, "electronic_permittivity_tensor": [[6.42, 0, 0], [0, 6.42, 0], [0, 0, 6.29]], "born_charges_e": [{"site": "Ag", "mean": 1.08, "tensor": [[1.15, 0, 0], [0, 1.15, 0], [0, 0, 0.94]]}, {"site": "Mg", "mean": 1.94, "tensor": [[1.87, -0.3, 0], [0.3, 1.87, 0], [0, 0, 2.09]]}, {"site": "In", "mean": 2.67, "tensor": [[2.69, 0, 0], [0, 2.69, 0], [0, 0, 2.64]]}, {"site": "Te", "mean": -1.91, "tensor": [[-1.9, 0, 0.3], [0, -1.9, 0.3], [0.13, 0.13, -1.94]]}]}, "ground_state": {"method": "r²SCAN+rVV10", "program": "dft", "energy_above_hull_meV_per_atom": 9, "magnetic_order": "none"}, "notes_on_the_results": {"notes": ["The field's k-mesh was a little too coarse. So HSE06's response is corrected by two thirds of the change that r²SCAN shows from that mesh to a converged one, since HSE06's electronic permittivity changed by about that share in our tests. Uncorrected, the mean electronic permittivity is 6.27."]}, "run_times": {"this_property": ["HSE06 single point (8 atoms, 16 k-points): 14 s on 16 vCPUs (AMD EPYC).", "HSE06 DFPT permittivity and Born charges with their ground state (8 atoms, 16 k-points): 5.9 min on 16 vCPUs (AMD EPYC).", "HSE06 DFPT permittivity and Born charges with their ground state (8 atoms, 75 k-points): 14 min on 32 vCPUs (Intel Xeon).", "r²SCAN DFPT permittivity and Born charges with their ground state (8 atoms, 16 k-points): 71 s on 4 vCPUs (AMD EPYC).", "r²SCAN DFPT permittivity and Born charges with their ground state (8 atoms, 75 k-points): 85 s on 16 vCPUs (AMD EPYC).", "r²SCAN DFPT permittivity and Born charges with their ground state (8 atoms, 75 k-points, 7×7×7 k-mesh for the density and further k-points of its own for the field's response): 47 s on 16 vCPUs (AMD EPYC).", "Together these used 9.6 vCPU-hours."]}}